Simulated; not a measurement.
{"formula": "CsHg5Cl11", "space_group": "C2/m", "property": "band gap", "method": {"name": "HSE06, without phonons or spin–orbit coupling, but for the values that name the coupling", "program": "dft", "known_error": "In our tests on 150 semiconductors to which it gave 1 to 4 eV, HSE06 missed the measured gap by 0.3 eV on average, and was up to about 1 eV too narrow in ionic ones."}, "notes": ["The change that spin–orbit coupling makes to the gap is from HSE06 made self-consistent with it.", "Coordinates of k are in the reciprocal axes of the conventional cell."], "structure": {"cell": {"a": 11.666, "b": 13.979, "c": 6.624, "beta": 119.34}, "sites": [["Cs", "2a", 0, 0, 0], ["Hg", "2b", 0, 0.5, 0], ["Hg", "8j", 0.186, 0.1706, 0.6863], ["Cl", "2c", 0, 0, 0.5], ["Cl", "4i", 0.3476, 0, 0.6072], ["Cl", "8j", 0.0768, 0.2247, 0.3022], ["Cl", "8j", 0.204, 0.3757, 0.9256]], "relaxed_in": "r²SCAN+rVV10", "starting_structure": "a measured one from the Crystallography Open Database"}, "values": {"band_gap_eV": 3.93, "gap_type": "indirect", "valence_top_at": "zone-boundary point k = (0, 1, 0)", "conduction_bottom_at": "Γ", "least_direct_gap_eV": 4.18, "least_direct_gap_at": "Γ", "band_gap_with_spin_orbit_eV": 3.9, "least_direct_gap_with_spin_orbit_eV": 4.15}, "ground_state": {"method": "r²SCAN+rVV10", "program": "dft", "energy_above_hull_meV_per_atom": 0, "band_gap_eV": 3.05, "band_gap_with_spin_orbit_eV": 3.02, "magnetic_order": "none"}, "run_times": {"this_property": ["HSE06 single point with band energies (17 atoms, 12 k-points, bands at 4 k-points): 28 s on 16 vCPUs (AMD EPYC).", "HSE06 single point (17 atoms, 12 k-points): 15 s on 16 vCPUs (AMD EPYC).", "HSE06+SOC single point (17 atoms, 12 k-points): 1.9 min on 16 vCPUs (AMD EPYC).", "Together these used 42 vCPU-minutes."]}}